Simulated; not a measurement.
{"formula": "CaWO4", "space_group": "I4_1/a", "property": "point defect", "of": {"defect": "Li on Ca's site"}, "method": {"name": "r²SCAN supercell at one k-point, searched from several starting structures in PBEsol, corrected for its size, and set against HSE06's band edges", "program": "VASP 6.6.1, with our DFT code for the band edges and the permittivity, and pydefect 0.10.1 for the correction", "known_error": "Twenty-four acceptors' levels were 0.26 eV from measured ones on average, and mostly too deep, and localised holes were up to 0.8 eV too deep; formation energies were 0.5 eV off for Schottky and Frenkel pairs, nearly all in halides, and a like calculation of neutral oxygen vacancies was 0.8 eV off."}, "notes": ["Charges from +1 to −1 were calculated, in a supercell of 60 atoms whose images lie 10.0 Å apart. There, at one mean-value k-point, away from Γ, VASP relaxed eight defect structures with PBEsol, and then, with r²SCAN, the best at each charge that the defect held. A relaxation stops, often at its first step in the second functional, once it is predicted to gain under 4 meV more in the first or 8 meV in the second, and that gain is counted. One that runs out of steps may have up to 50 meV left. The size correction (after Kumagai and Oba) uses a static permittivity of 9.3 to 10.9 by axis.", "The remaining notes are on the crystal's structure and ground state.", "In a wide-gap oxide of Ti, V, Nb, Ta, Mo or W, the gap in r²SCAN is typically 0 to 15% below the measured edge of absorption, by our tests."], "caution": "Some of these results are doubtful; see the notes after them.", "values": {"host_band_gap_eV": 5.69, "stable_charges": [1, 0, -1], "transition_levels": [{"charges": "+1/0", "above_valence_band_eV": null, "below_conduction_band_eV": null}, {"charges": "0/-1", "above_valence_band_eV": 0.99, "below_conduction_band_eV": 4.69, "kind": "hole localised at the defect"}], "formation_energy_with_fermi_level_at_valence_band_top_eV": {"+1": 2.06, "0": 2.5, "-1": 3.5}, "formation_energy_with_fermi_level_in_mid_gap_eV": 0.65, "growth_for_these_energies": {"favours_the_defect": "most", "chemical_potentials_from_elements_at_0_K_eV": {"Li": -3.32, "Ca": -6.9}, "in_equilibrium_with": ["O₂ gas at 1000 K and 1 bar", "solid Li₂W₂O₇ from the Materials Project"]}, "unpaired_electrons": {"+1": 0, "0": 1, "-1": 0}, "capture_of_a_carrier": {"charge_before": 0, "captures": "electron", "zero_phonon_line_eV": 4.69, "relaxation_energy_eV": 1.13, "mean_phonon_energy_meV": 64, "huang_rhys_factor": 17.6, "classical_barrier_to_nonradiative_capture_eV": 2.8, "emission_peak_if_radiative_eV": 3.56, "emission_width_at_300_K_eV": 0.69}}, "structure": {"origin_choice": 2, "cell": {"a": 5.243, "c": 11.342}, "sites": [["Ca", "4a", 0, 0.25, 0.125], ["W", "4b", 0, 0.25, 0.625], ["O", "16f", 0.1533, 0.0086, 0.711]], "relaxed_in": "r²SCAN", "starting_structure": "a measured one from the Crystallography Open Database"}, "ground_state": {"method": "r²SCAN", "program": "our DFT code", "energy_above_hull_meV_per_atom": 0, "magnetic_order": "none"}, "notes_on_the_results": {"notes": ["Aligned by the mean electrostatic potential, HSE06's valence-band top lies 0.70 eV below r²SCAN's, and its conduction-band bottom 0.45 eV above r²SCAN's, whose gap is 4.53 eV with the supercell's settings. These values leave out spin–orbit coupling, which narrows the ground state's gap by 0.04 eV. Unless it is said below, a deep level stays put while those edges move, so its depth changes by that edge's shift.", "The level (+1/0) isn't settled, since if the localised hole comes out too deep, it comes out too near the valence band. The crossing (+1/−1) doesn't depend on that, and lies 0.72 eV above the valence-band top. At the level (0/−1) the hole is localised on a pair of O that were 2.83 Å apart. Its energy is taken from the orbital that it empties, in the distorted cell with that orbital filled, since r²SCAN would spread it out, and moves with the valence-band top from r²SCAN to HSE06.", "At a charge of −1, it has 7 O at 2.23 to 2.68 Å, where Ca had 8 O at 2.44 to 2.47 Å (of which 1 O is now 2.85 Å away), and lies 0.3 Å off the site. At a charge of +1, it has 5 O at 2.10 to 2.38 Å, where Ca had 8 O at 2.44 to 2.47 Å (of which 3 O are now 2.67 to 3.09 Å away), and lies 0.6 Å off the site, and one O atom has moved 1.2 Å off its site. At a charge of 0 the defect has the localised hole. It is shared by two O, which close from 2.83 to 2.35 Å and hold 41% and 38% of its orbital.", "At a charge of 0 the defect can capture an electron from the conduction-band bottom, which frees 4.69 eV. The atoms then move, by 4.1 amu^½ Å in mass-weighted distance, and give 1.13 eV to phonons, so the emission peaks at 3.56 eV. Of that relaxation, 0.36 eV is the correction for the cell's size, mostly for the ions' polarisation beyond it. The motion and its forces are only those within the cell. By the forces that set off that motion, the phonons' mean energy is 64 meV, and so the Huang–Rhys factor is 18. That makes the band 0.64 eV wide at half its height in the cold, and 0.69 eV at 300 K. The two states' parabolas cross 2.8 eV up, which is the classical barrier to capture without light. Any error in HSE06's gap passes into these energies. Stiff modes rule the phonons' mean energy, so the Huang–Rhys factor is a lower bound. The electron is taken from its band's edge, though by this method it first traps itself in this crystal, by 0.82 eV, which would lower the zero-phonon line by as much. In our tests in GaN, this method's emission peaks were 0.15 to 0.9 eV too low.", "By this method a hole also traps itself in the perfect crystal, by 0.45 eV, so no more than the rest of its depth binds it to the defect.", "These numbers aren't settled, and are only for information. Counted from the valence-band top, the runs put the level (+1/0) at 0.45 eV.", "O₂ is taken as no richer than at 1000 K and 1 bar, and all else is at 0 K. With the Fermi level less than 2.19 eV below the conduction-band bottom its energy is below zero, so it would form until it had pushed the Fermi level back.", "The charge 0 is stable by only 0.27 eV, which is within this method's error, so it may not be stable at all. This Li has no valence electron left to give once the defect's charge is −1, so at +1 the further holes are on the host's atoms, some of which may have formed a new bond. Only the nearest neighbours are listed, so longer bonds may be left out. In such a compound of W, HSE06's gap may be too wide as well as too narrow, and the levels' depths err with it. The edges' error also passes into the formation energies of charged states, and of those with a shallow or localised carrier.", "The remaining notes are on the crystal's structure and ground state.", "An estimate puts this formula's other structure higher. It rests on a stored DFT result in our DFT code's r²SCAN+rVV10, shifted by a fit to the scale of our DFT code's r²SCAN. Only the shift depends on a structure that a learned potential relaxed."]}, "run_times": {"this_property": ["Our DFT code, r²SCAN single point (12 atoms, 75 k-points): 6 s on 4 vCPUs (AMD EPYC).", "Our DFT code, HSE06 single point with band energies (12 atoms, 32 k-points, bands at 1 k-point): 16 s on 16 vCPUs (AMD EPYC).", "Our DFT code, r²SCAN single point with band energies (12 atoms, 128 k-points, bands at 4 k-points): 9 s on 4 vCPUs (AMD EPYC).", "Our DFT code, r²SCAN DFPT Γ-point phonons, permittivity and Born charges with their ground state (12 atoms, 75 k-points, further k-points of its own for the field's response): 15 s on 16 vCPUs (AMD EPYC).", "pydefect, finite-size charge corrections, 16 runs: 2 to 3 s each on 4 vCPUs, summing to 33 s.", "Its runs, timed or not, include those on the perfect crystal, and any on an element, but not those behind its hull of competing phases."]}}